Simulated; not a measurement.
{"formula": "TiPt6Sb", "space_group": "P4/mmm", "property": "orbital make-up of the electronic states", "method": {"name": "r²SCAN, with Löwdin's projections of the states", "program": "our DFT code", "known_error": "In our tests on 61 crystals, our DFT code and VASP agreed within 0.05 eV on a centre and 1 point on a share nine times in ten, but another choice of orbitals often changes a share by 10 to 60% of itself, and typically moves a centre by 0.1 eV, or by 0.3 for an early metal's d and 0.7 for a metal's p."}, "notes": ["Our DFT code projects the states on free atoms' orbitals, made orthogonal by Löwdin's method, and our own script averages over energy, so counts and shares are approximate.", "A shell's centre is the mean energy of the middle 80% of its filled states, over all its element's atoms, and its marks are the means around their 10% and 90% points. Its count includes its share of the bonds, so a formally empty shell has one too.", "Energies are from the Fermi level, and states are counted down to −12 eV, or −17 for Ti 3d, Sb 5s and Sb 5p. A shell may have gaps between its marks, so its centre is a mean and needn't be a level. Weight in a distant band can pull a mark far out, and the centre too.", "Densities of states are of both spins, and are converged to about 5%, except beside narrow peaks and in dips. Those at the Fermi level are averaged over about 0.1 eV, so beside a steep edge they take in its tail.", "The rest of the states lies in shells that aren't named, such as most elements' outer s, or in no orbital, as between the atoms. Most metals' empty p shells aren't projected on, so their neighbours' counts and shares take in part of that weight.", "These states are calculated without spin–orbit coupling, which would split Pt 5d and Sb 5p."], "structure": {"cell": {"a": 3.968, "c": 8.071}, "sites": [["Ti", "1a", 0, 0, 0], ["Pt", "1c", 0.5, 0.5, 0], ["Pt", "1d", 0.5, 0.5, 0.5], ["Pt", "4i", 0, 0.5, 0.2351], ["Sb", "1b", 0, 0, 0.5]], "relaxed_in": "r²SCAN", "starting_structure": "a calculated one from the Alexandria database"}, "values": {"filled_shells": {"Ti 3d": {"electrons_per_atom": 2.7, "centre_eV": -3.48, "lower_mark_eV": -6.3, "upper_mark_eV": -1.0}, "Pt 5d": {"electrons_per_atom": 9.0, "centre_eV": -3.86, "lower_mark_eV": -6.3, "upper_mark_eV": -1.4}, "Sb 5s": {"electrons_per_atom": 1.7, "centre_eV": -10.64, "lower_mark_eV": -12.7, "upper_mark_eV": -2.6}, "Sb 5p": {"electrons_per_atom": 3.2, "centre_eV": -5.77, "lower_mark_eV": -8.2, "upper_mark_eV": -1.4}}, "states_at_the_fermi_level_per_eV_per_atom": 0.65, "mean_states_per_eV_per_atom_in_ranges_from_the_fermi_level": {"−1.5 to 0 eV": 0.54, "−0.3 to 0 eV": 0.57, "0 to 0.3 eV": 0.67, "0 to 1.5 eV": 0.92}, "shares_at_the_fermi_level_percent": {"Pt 5d": 59, "Ti 3d": 19, "Sb 5p": 16, "Sb 5s": 1, "the rest": 4}, "states_at_the_fermi_level_per_eV_per_atom_of_its_element": {"Ti 3d": 1.0, "Pt 5d": 0.51, "Sb 5s": 0.032, "Sb 5p": 0.85}}, "ground_state": {"method": "r²SCAN", "program": "our DFT code", "energy_above_hull_meV_per_atom": 80, "magnetic_order": "none"}, "notes_on_the_results": {"notes": ["Within 1.5 eV of the Fermi level the density of states, per eV and atom and averaged over about 0.1 eV, is highest (1.49) at +1.10 eV. It stays above half of that from +0.33 to +1.43 eV. Within 1.5 eV of the Fermi level it is lowest (0.43) at −0.95 eV."]}, "run_times": {"this_property": ["Our DFT code, r²SCAN single point with density of states (8 atoms, 405 k-points, 2,312-point k-mesh for the density of states): 13 s on 16 vCPUs (AMD EPYC)."]}}